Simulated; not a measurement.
{"formula": "BaSr2CdBr8", "space_group": "P2/m", "property": "effective masses", "method": {"name": "r²SCAN+rVV10 without spin–orbit coupling or phonons, as the bare bands' conductivity masses, averaged over each edge's carriers at 300 K", "program": "The DFT code and BoltzTraP2 26.3.1", "known_error": "We have no test on bands as narrow as its holes', whose masses depend strongly on the functional, and whose real carriers often hop as small polarons, while in our tests the electrons' masses of 12 semiconductors were 8% off HSE06's."}, "notes": ["A carrier's mass is the harmonic mean over directions.", "The distance to the next band is the least at one k-point, among the states within 0.1 eV of the edge.", "Coordinates of k are in the reciprocal axes of the conventional cell.", "The remaining notes are on the crystal's structure and ground state.", "The gap of a halide in r²SCAN+rVV10 is typically 25 to 35% too narrow, by our tests."], "values": {"electron_mass_mₑ": 0.56, "electron_masses_by_direction_mₑ": {"along b": 0.49, "at 19° from a": 0.55, "at 19° from the normal to the ab plane": 0.69}, "electron_density_of_states_mass_mₑ": 0.54, "effective_density_of_conduction_states_at_300_K_per_cm3": 9.9e+18, "conduction_bottom_at": "Γ", "distance_to_the_next_conduction_band_eV": 1.59, "hole_mass_mₑ": 7.3, "hole_masses_by_direction_mₑ": {"at 17° from [101]": 3.5, "along b": 16, "at 18° from [10−1]": 16}, "hole_density_of_states_mass_mₑ": 10, "effective_density_of_valence_states_at_300_K_per_cm3": 8.1e+20, "valence_top_at": "zone-boundary point k = (0.5, 0, 0)", "distance_to_the_next_valence_band_eV": 0.06}, "structure": {"cell": {"a": 6.811, "b": 9.145, "c": 6.926, "beta": 90.08}, "sites": [["Ba", "1a", 0, 0, 0], ["Sr", "2l", 0.5, 0.2627, 0.5], ["Cd", "1b", 0, 0.5, 0], ["Br", "2m", 0.2558, 0, 0.62], ["Br", "2n", 0.2345, 0.5, 0.6623], ["Br", "4o", 0.2433, 0.2811, 0.141]], "relaxed_in": "r²SCAN+rVV10", "starting_structure": "a calculated one from the Alexandria database"}, "ground_state": {"method": "r²SCAN+rVV10", "program": "dft", "energy_above_hull_meV_per_atom": 89, "magnetic_order": "none"}, "notes_on_the_results": {"notes": ["The valence band comes within 0.02 eV of its top at Γ too."]}, "run_times": {"this_property": ["r²SCAN+rVV10 single point with band energies, 6 runs (12 atoms, 24 k-points): from 9 s (bands at 40 k-points) to 37 s (bands at 320 k-points) on 16 vCPUs (Intel Xeon), summing to 2.1 min.", "BoltzTraP2, band interpolation and Boltzmann transport (12 atoms, 7 bands, 563 irreducible k-points): 17 s on 4 vCPUs (AMD EPYC).", "Together these used 34 vCPU-minutes."]}}